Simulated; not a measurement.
{"formula": "La2CoIr4As3", "space_group": "P-4m2", "property": "electric field gradients and quadrupole couplings", "method": {"name": "r²SCAN", "program": "dft", "known_error": "These runs use the DFT code's usual PAW data, as the ground state did."}, "notes": ["The gradients are for atoms at rest. Vzz is the tensor's principal value of largest size. A coupling is the size of eQVzz/h, for the isotope's tabulated quadrupole moment Q (Stone, IAEA, INDC(NDS)-0833, 2021). A site's number counts its element's sites in the structure's order.", "Spin–orbit coupling is left out, which can move the gradients at and beside Ir. In our tests it moved some heavy elements' by next to nothing, and Bi's in Bi₂Se₃ by over half.", "The gradients are those of the magnetic state, whose order, uneven filling of the orbitals or slight distortion can give a site a gradient or an asymmetry that the structure's symmetry forbids. Where it makes a site's atoms differ, the largest is given. An NQR line leaves out the hyperfine field of that order, which would split it.", "The gradient at Ir depends on how its open d shell is filled, which spin–orbit coupling, left out here, can change. In our tests on four salts of Fe with nearly degenerate d orbitals, the splittings were mostly 1.6 to 3 times too large.", "The remaining notes are on the crystal's structure and ground state.", "r²SCAN puts the magnetic metals Cr, Fe and Co too low in energy beside many of their compounds, so one that has been made can seem unstable, most of all where that element is among its competing phases.", "r²SCAN can give a metal moments that are too large, or that the real one lacks, and can choose the wrong order."], "caution": "Some of these results are doubtful; see the notes after them.", "structure": {"cell": {"a": 4.224, "c": 10.245}, "sites": [["La", "2g", 0, 0.5, 0.245], ["Co", "1a", 0, 0, 0], ["Ir", "1c", 0.5, 0.5, 0.5], ["Ir", "1d", 0, 0, 0.5], ["Ir", "2g", 0, 0.5, 0.876], ["As", "1b", 0.5, 0.5, 0], ["As", "2g", 0, 0.5, 0.6377]], "relaxed_in": "r²SCAN", "starting_structure": "a calculated one from the Alexandria database"}, "values": {"sites": {"La": {"Vzz_1e21_V_per_m2": -2.09, "asymmetry": 0.53, "isotope": "139La", "quadrupole_coupling_size_MHz": 10.4, "highest_NQR_line_MHz": 2.16}, "Co": {"Vzz_1e21_V_per_m2": -4.52, "asymmetry": 0.0, "isotope": "59Co", "quadrupole_coupling_size_MHz": 45.9, "highest_NQR_line_MHz": 9.84}, "Ir1": {"Vzz_1e21_V_per_m2": -16.3, "asymmetry": 0.0, "Vzz_axis": "along c", "isotope": "191Ir", "quadrupole_coupling_size_MHz": 322, "highest_NQR_line_MHz": 161}, "Ir2": {"Vzz_1e21_V_per_m2": -12.5, "asymmetry": 0.0, "Vzz_axis": "along c", "isotope": "191Ir", "quadrupole_coupling_size_MHz": 247, "highest_NQR_line_MHz": 123}, "Ir3": {"Vzz_1e21_V_per_m2": 19.2, "asymmetry": 0.78, "Vzz_axis": "at right angles to c", "isotope": "191Ir", "quadrupole_coupling_size_MHz": 379, "highest_NQR_line_MHz": 208}, "As1": {"Vzz_1e21_V_per_m2": -0.53, "asymmetry": 0.0, "isotope": "75As", "quadrupole_coupling_size_MHz": 3.98, "highest_NQR_line_MHz": 1.99}, "As2": {"Vzz_1e21_V_per_m2": -3.07, "asymmetry": 0.38, "isotope": "75As", "quadrupole_coupling_size_MHz": 23.1, "highest_NQR_line_MHz": 11.8}}}, "ground_state": {"method": "r²SCAN", "program": "dft", "energy_above_hull_meV_per_atom": 34, "magnetic_order": "ferromagnetic", "kind_of_order_is_decided_in_this_method": false}, "notes_on_the_results": {"notes": ["By Löwdin's projections in the DFT code, Ir1's d orbitals hold 8.08 electrons, and dxy + dx²−y² − (dxz + dyz)/2 − dz² is −0.20, with z along the axis of Vzz; Ir2's d orbitals hold 8.08 electrons, and dxy + dx²−y² − (dxz + dyz)/2 − dz² is −0.14, with z along the axis of Vzz; Ir3's d orbitals hold 8.15 electrons, and dxy + dx²−y² − (dxz + dyz)/2 − dz² is −0.04, with z along the axis of Vzz. These counts move charge from anions to cations, so they compare only between sites with like neighbours, and to about 0.03 electron. A positive imbalance makes Vzz more positive, but uneven p orbitals, which aren't counted, often outweigh it.", "The gradient at Ir1, Ir2 and Ir3 is less sure than the known error says.", "At La, Co, As1 and As2, a coarser mesh of k-points may change the gradient by up to a quarter, or by 0.04 × 10²¹ V/m² where it is small.", "The remaining notes are on the crystal's structure and ground state.", "The magnetic order is undecided, since the lowest states are too close to rank with confidence."]}, "run_times": {"this_property": ["r²SCAN single point with electric field gradients (10 atoms, 2,250 k-points, spin-polarised): 1.7 min on 16 vCPUs (AMD EPYC).", "r²SCAN single point with electric field gradients on a coarser k-mesh as a check (10 atoms, 1,024 k-points, spin-polarised): 5.7 min on 4 vCPUs (Intel Xeon).", "r²SCAN single point (10 atoms, 576 k-points, spin-polarised): 53 s on 16 vCPUs (AMD EPYC).", "Together these used 63 vCPU-minutes."]}}